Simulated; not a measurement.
{"formula": "Cu4PbP10", "space_group": "R3m", "property": "spin–orbit splittings at the band edges", "method": {"name": "r²SCAN with spin–orbit coupling", "program": "dft", "known_error": "In our tests on 11 semiconductors with no atom heavier than tellurium, r²SCAN's split-off energies were typically 5% under the measured ones (in Carrier and Wei, arXiv:cond-mat/0403409), while its gaps are usually too narrow, and its spin splittings have had only one test against measurement (Sakano et al., arXiv:1205.3005)."}, "notes": ["The bands, and so the gap, were made self-consistent with spin–orbit coupling, with no atom moved.", "Coordinates of k are in the reciprocal axes of the conventional cell."], "caution": "Some of these results are doubtful; see the notes after them.", "values": {"r²SCAN_gap_without_the_coupling_eV": 0.6, "r²SCAN_gap_with_the_coupling_eV": 0.54, "valence_top_at": "Γ", "conduction_bottom_at": "near k = (0.01, 0.01, 1.5)", "valence_spin_splitting_meV": 0, "valence_spin_splitting_coefficient_α_eV_Å": "under 0.05", "conduction_spin_splitting_meV": 6, "conduction_spin_splitting_coefficient_α_eV_Å": 0.32}, "structure": {"cell": {"a": 7.345, "c": 17.881}, "sites": [["Cu", "3a", 0, 0, 0], ["Cu", "9b", 0.1466, 0.8534, 0.2115], ["Pb", "3a", 0, 0, 0.4371], ["P", "3a", 0, 0, 0.8729], ["P", "9b", 0.1615, 0.8385, 0.8307], ["P", "9b", 0.1638, 0.8362, 0.7082], ["P", "9b", 0.171, 0.829, 0.3343]], "relaxed_in": "r²SCAN", "starting_structure": "a guess, made by putting other elements into another crystal's structure, and relaxing or resizing it with learned potentials"}, "ground_state": {"method": "r²SCAN", "program": "dft", "energy_above_hull_meV_per_atom": 0, "magnetic_order": "none"}, "notes_on_the_results": {"notes": ["r²SCAN's gap with the coupling, 0.54 eV, is well under HSE06's with spin–orbit coupling, 0.99, which can make the spin splittings many times too large.", "Without the coupling, neither edge is a threefold level that lies clear of the other bands, so no split-off energy is given.", "Spins at the valence edge: the band's two branches lie within 1 meV of each other. Near Γ they have no splitting that is linear in k, or one with a coefficient under 0.05 eV Å. The fit gives about 0.027, which is too small to be resolved here.", "Spins at the conduction edge: the band's two branches lie 5.6 meV apart. The edge lies 0.009 Å⁻¹ from the zone-boundary point k = (0, 0, 1.5), where time reversal makes them meet, and 1.5 meV lower than the band there. Near that point they part by 2αk, with a linear coefficient α of 0.32 eV Å across [0 0 1] and next to nothing along it. The spins circle round the point at right angles to k, in Rashba's pattern. Their component along any one axis makes up at most 50% of their squared length, with each direction of k weighted by its splitting squared. Rashba's pattern makes up 100% of the spins' squared length, with the same weights.", "The remaining notes are on the crystal's structure and ground state.", "At its size, the gap in r²SCAN is typically 20 to 40% too narrow, by our tests, and can be under half the real one."]}, "run_times": {"this_property": ["r²SCAN+SOC single point with band energies (15 atoms, 4×4×4 k-mesh, with a search for the band edges over many further k-points): 61 s on 16 vCPUs (Intel Xeon)."]}}